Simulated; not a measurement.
{"formula": "Cs2Co2Mo3O12", "space_group": "P2_12_12_1", "property": "magnetic ground state among collinear orders", "method": {"name": "r²SCAN+U (U = 2.3 eV on Co and 2.7 eV on Mo)", "program": "dft", "known_error": "On oxides and halides with a U in our tests, it told rightly whether a magnet has a net moment or is an antiferromagnet in 158 of 184, missed measured ordered moments by 0.3 μB on average, and gave an order to 10 of 11 that really have none. Its competing phases and elements may have used any of our builds. Put on one zero, their energies agreed within 0.13 meV per atom in nine of ten, but about one magnetic run in fifty ended in another state."}, "notes": ["The moments are spins alone, and a site's is that within a sphere whose radius is about 0.4 of its atom's shortest bond.", "A label such as Co2 counts that element's sites, in the structure's order.", "In our tests on oxides, the gap in r²SCAN with a U missed measured ones by 0.5 eV on average, and was about as often too wide as too narrow.", "With a U, an order of the d orbitals can distort a crystal far more than it really does."], "caution": "Some of these results are doubtful; see the notes after them.", "structure": {"cell": {"a": 10.858, "b": 10.866, "c": 10.883}, "sites": [["Cs", "4a", 0.0448, 0.0427, 0.0404], ["Cs", "4a", 0.1805, 0.3209, 0.6787], ["Co", "4a", 0.1134, 0.8886, 0.3853], ["Co", "4a", 0.1629, 0.6616, 0.8374], ["Mo", "4a", 0.0269, 0.1988, 0.3773], ["Mo", "4a", 0.1219, 0.9717, 0.6967], ["Mo", "4a", 0.1978, 0.3761, 0.026], ["O", "4a", 0.0155, 0.0439, 0.3279], ["O", "4a", 0.0198, 0.548, 0.7765], ["O", "4a", 0.041, 0.3314, 0.0169], ["O", "4a", 0.0488, 0.7911, 0.2333], ["O", "4a", 0.0509, 0.723, 0.9815], ["O", "4a", 0.1051, 0.8176, 0.7435], ["O", "4a", 0.1689, 0.9846, 0.5412], ["O", "4a", 0.181, 0.2456, 0.3961], ["O", "4a", 0.2149, 0.7387, 0.4504], ["O", "4a", 0.2247, 0.5164, 0.9477], ["O", "4a", 0.2344, 0.0477, 0.7867], ["O", "4a", 0.2471, 0.3945, 0.1789]], "relaxed_in": "r²SCAN+U (U = 2.3 eV on Co and 2.7 eV on Mo)", "starting_structure": "a calculated one from the Materials Project"}, "values": {"magnetic_order": "antiferromagnetic", "kind_of_order_is_decided_in_this_method": false, "net_moment_μB_per_formula_unit": 0.0, "site_moments_μB": {"Co2": [2.63, -2.63], "Co1": [2.63, -2.63]}, "list_of_orders": [{"order": "the ground state's order (spins opposed in all of the Co1–Co2 pairs at 5.19 Å, none at 5.48 Å, all at 5.53 Å, half of the Co1–Co1 pairs at 6.65 Å and all at 6.69 Å)", "energy_meV_per_magnetic_atom": -1.8}, {"order": "spins opposed in all of the Co1–Co2 pairs at 5.19 Å, half at 5.48 Å, none at 5.53 Å, all of the Co1–Co1 pairs at 6.65 Å and none at 6.69 Å", "energy_meV_per_magnetic_atom": -1.8}, {"order": "spins opposed in all of the Co1–Co2 pairs at 5.19 Å, half at 5.48 Å, none at 5.53 Å, half of the Co1–Co1 pairs at 6.65 Å and all at 6.69 Å", "energy_meV_per_magnetic_atom": -1.7}, {"order": "parallel spins", "energy_meV_per_magnetic_atom": 0}]}, "ground_state": {"method": "r²SCAN+U", "program": "dft", "energy_above_hull_meV_per_atom": 0}, "notes_on_the_results": {"notes": ["By their coarse meshes of k-points, the list's energies can be several meV off.", "The crystal's relaxation began in space group P2_13 with 76 atoms in the primitive cell, and didn't keep that symmetry.", "The magnetic order is undecided, since the lowest states are too close to rank with confidence. One of them has a net moment of 1.5 μB per formula unit, and the values are for another. Spins are opposed in all of the Co1–Co2 pairs at 5.19 Å and in none at 5.48 Å. The spins form alternating (010) layers, 2.5 to 3.0 Å apart.", "This is the lowest state found from 46 collinear starts. The list's distances and energies, per Co, are from rougher runs with fewer k-points, on the structure relaxed from parallel spins. With the full k-points, and relaxed only where that promised a gain, this state lies 1.8 meV per Co below parallel spins. Relaxing this order promised next to no gain, so its structure is the one to which the parallel start relaxed. In the rougher runs, an opposed order at −0.9 meV per Co has a gap in r²SCAN+U that is 0.13 eV wider than parallel spins'. The list leaves out further states, from −1.6 up.", "The electrons with a U may settle in several states, and this is the lowest that a search found in this cell. The orbitals with a U have less symmetry than the starting structure, and the atoms were free to follow. A run that starts from free atoms' orbitals, with high parallel spins, ends instead in a metal. That lies 93 meV per atom above the lowest state that a search of the orbitals finds, with both on a starting guess that a learned potential had relaxed and DFT hadn't."]}}